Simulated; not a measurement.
{"formula": "SrSc4Ni5", "space_group": "P4/mmm", "property": "electric field gradients and quadrupole couplings", "method": {"name": "r²SCAN", "program": "our DFT code", "known_error": "In our tests on 74 crystals, 83 quadrupole couplings of various elements lay typically 10% from the measured ones, and within 25% four times in five, though small ones can be far off."}, "notes": ["The gradients are for atoms at rest. Vzz is the tensor's principal value of largest size. A coupling is the size of eQVzz/h, for the isotope's tabulated quadrupole moment Q (Stone, IAEA, INDC(NDS)-0833, 2021). A site's number counts its element's sites in the structure's order."], "caution": "Some of these results are doubtful; see the notes after them.", "values": {"sites": {"Sr": {"Vzz_1e21_V_per_m2": -11.7, "asymmetry": 0.0, "isotope": "87Sr", "quadrupole_coupling_size_MHz": 86.5, "highest_NQR_line_MHz": 14.4}, "Sc1": {"Vzz_1e21_V_per_m2": 1.53, "asymmetry": 0.0, "Vzz_axis": "along c", "isotope": "45Sc", "quadrupole_coupling_size_MHz": 8.14, "highest_NQR_line_MHz": 1.74}, "Sc2": {"Vzz_1e21_V_per_m2": 1.25, "asymmetry": 0.0, "Vzz_axis": "along c", "isotope": "45Sc", "quadrupole_coupling_size_MHz": 6.63, "highest_NQR_line_MHz": 1.42}, "Ni1": {"Vzz_1e21_V_per_m2": -0.19, "asymmetry": 0.0, "isotope": "61Ni", "quadrupole_coupling_size_MHz": 0.73, "highest_NQR_line_MHz": 0.365}, "Ni2": {"Vzz_1e21_V_per_m2": -3.47, "asymmetry": 0.0, "isotope": "61Ni", "quadrupole_coupling_size_MHz": 13.6, "highest_NQR_line_MHz": 6.79}, "Ni3": {"Vzz_1e21_V_per_m2": -0.77, "asymmetry": 0.0, "isotope": "61Ni", "quadrupole_coupling_size_MHz": 3.02, "highest_NQR_line_MHz": 1.51}}}, "structure": {"cell": {"a": 3.213, "c": 16.36}, "sites": [["Sr", "1a", 0, 0, 0], ["Sc", "2g", 0, 0, 0.2164], ["Sc", "2g", 0, 0, 0.406], ["Ni", "1d", 0.5, 0.5, 0.5], ["Ni", "2h", 0.5, 0.5, 0.138], ["Ni", "2h", 0.5, 0.5, 0.315]], "relaxed_in": "r²SCAN", "starting_structure": "a guess, made by putting other elements into a known structure and scaling its cell"}, "ground_state": {"method": "r²SCAN", "program": "our DFT code", "energy_above_hull_meV_per_atom": 108, "magnetic_order": "none"}, "notes_on_the_results": {"notes": ["The gradient at Ni1, Ni2 and Ni3 is less sure than the known error says. In our repeats of gradients over 0.3 × 10²¹ V/m² that passed our other checks, our DFT code's and VASP's sizes differed by over a quarter at 17 of 48 sites of Ni and 12 of 44 of Ir, against 4% of all others.", "At Sr, Ni1, Ni2 and Ni3, a coarser mesh of k-points may change the gradient by up to a quarter, or by 0.04 × 10²¹ V/m² where it is small."]}, "run_times": {"this_property": ["Our DFT code, r²SCAN single point with electric field gradients, 2 runs (10 atoms): 19 s (1,176 k-points) and 22 s (2,352 k-points) on 16 vCPUs (Intel Xeon)."]}}